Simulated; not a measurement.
{"formula": "NbW3", "space_group": "P4/mmm", "property": "plasma frequency and Fermi velocity", "method": {"name": "r²SCAN", "program": "The DFT code and BoltzTraP2 26.3.1", "known_error": "In our tests on 28 metals, its plasma frequencies missed the measured ones by 13% in the median and were mostly too high, most of all in the magnets Fe and FeSn, at 1.7 and 2.6 times the measured."}, "notes": ["BoltzTraP2 interpolated the bands from 294 irreducible k-points. The sums over the Fermi surface are at 300 K, without spin–orbit coupling. The plasma frequency is Drude's, unscreened. All electrons are taken to have one mean free path λ, which isn't calculated. Correlations that make electrons heavier are left out."], "structure": {"cell": {"a": 4.52, "c": 3.195}, "sites": [["Nb", "1a", 0, 0, 0], ["W", "1c", 0.5, 0.5, 0], ["W", "2e", 0, 0.5, 0.5]], "relaxed_in": "r²SCAN", "starting_structure": "a calculated one from the Alexandria database"}, "values": {"plasma_frequency_eV": 6.97, "rms_fermi_velocity_1e5_m_per_s": 9.08, "resistivity_times_mean_free_path_1e-16_ohm_m2": 10.5, "lowest_plasma_frequency_eV": 6.85, "highest_plasma_frequency_eV": 7.21, "resistivity_times_mean_free_path_along_best_axis_1e-16_ohm_m2": 9.65, "resistivity_times_mean_free_path_along_worst_axis_1e-16_ohm_m2": 11.0}, "ground_state": {"method": "r²SCAN", "program": "dft", "energy_above_hull_meV_per_atom": 10, "magnetic_order": "none"}, "notes_on_the_results": {"notes": ["The plasma frequency is 6.85 eV in the ab plane and 7.21 along c, with a root mean square of 6.97. On their own k-mesh, these sums have 0.37 states per eV and atom at the Fermi level.", "The resistivity times λ is 11.0 × 10⁻¹⁶ Ω m² in the ab plane and 9.65 along c, with a harmonic mean of 10.5.", "The remaining notes are on the crystal's structure and ground state.", "The crystal lies 10 meV per atom above another structure of this formula, one built by analogy with a form of TaW₃, in space group Fm-3m."]}, "run_times": {"this_property": ["r²SCAN single point with band energies, 3 runs (4 atoms, 648 k-points): from 13 s (bands at 320 k-points) to 18 s (bands at 294 k-points) on 4 vCPUs (Intel Xeon), summing to 45 s.", "BoltzTraP2, band interpolation and Boltzmann transport, 2 runs (4 atoms): 13 s (8 bands, 294 irreducible k-points) and 14 s (7 bands, 117 irreducible k-points) on 4 vCPUs (AMD EPYC).", "Together these used 4.8 vCPU-minutes."]}}